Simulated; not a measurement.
{"formula": "C21H15BrOS", "space_group": "P-1", "property": "electric field gradients and quadrupole couplings", "method": {"name": "r²SCAN+rVV10", "program": "dft", "known_error": "In our tests on 74 crystals, 83 quadrupole couplings of various elements lay typically 10% from the measured ones, and within 25% four times in five, though small ones can be far off."}, "notes": ["The gradients are for atoms at rest. Vzz is the tensor's principal value of largest size. A coupling is the size of eQVzz/h, for the isotope's tabulated quadrupole moment Q (Stone, IAEA, INDC(NDS)-0833, 2021). A site's number counts its element's sites in the structure's order.", "Our tests had no ²H. Where water or a CH₃, NH₃ or NH₄ group turns, a measured coupling is an average, and can be far smaller.", "The remaining notes are on the crystal's structure and ground state.", "In a crystal of molecules, the gap in r²SCAN+rVV10 was typically 35 to 45% narrower than by G₀W₀ in our tests."], "caution": "Some of these results are doubtful; see the notes after them.", "structure": {"cell": {"a": 7.651, "b": 9.009, "c": 12.516, "alpha": 101.04, "beta": 107.62, "gamma": 88.88}, "sites": [["C", "2i", 0.0145, 0.1619, 0.2649], ["C", "2i", 0.056, 0.3787, 0.81], ["C", "2i", 0.0964, 0.5161, 0.8862], ["C", "2i", 0.1324, 0.9, 0.5959], ["C", "2i", 0.1387, 0.8983, 0.7088], ["C", "2i", 0.1574, 0.1951, 0.1415], ["C", "2i", 0.164, 0.2578, 0.3265], ["C", "2i", 0.1724, 0.32, 0.7479], ["C", "2i", 0.2047, 0.5342, 0.4737], ["C", "2i", 0.2048, 0.188, 0.0426], ["C", "2i", 0.2562, 0.5974, 0.8992], ["C", "2i", 0.2562, 0.2823, 0.2467], ["C", "2i", 0.2825, 0.9539, 0.5723], ["C", "2i", 0.2991, 0.9543, 0.7972], ["C", "2i", 0.3314, 0.4032, 0.7618], ["C", "2i", 0.3589, 0.2749, 0.052], ["C", "2i", 0.3753, 0.5438, 0.8361], ["C", "2i", 0.409, 0.3693, 0.2543], ["C", "2i", 0.4411, 0.0082, 0.6603], ["C", "2i", 0.448, 0.0088, 0.7728], ["C", "2i", 0.4613, 0.366, 0.1563], ["H", "2i", 0.0034, 0.5607, 0.9334], ["H", "2i", 0.0096, 0.8588, 0.5268], ["H", "2i", 0.0672, 0.5512, 0.42], ["H", "2i", 0.1239, 0.121, 0.962], ["H", "2i", 0.1413, 0.2114, 0.69], ["H", "2i", 0.2175, 0.587, 0.5619], ["H", "2i", 0.2741, 0.954, 0.4842], ["H", "2i", 0.3081, 0.5851, 0.4466], ["H", "2i", 0.2851, 0.7062, 0.9572], ["H", "2i", 0.3076, 0.9528, 0.8848], ["H", "2i", 0.3977, 0.2762, 0.9756], ["H", "2i", 0.4239, 0.3564, 0.7146], ["H", "2i", 0.4286, 0.9501, 0.1578], ["H", "2i", 0.4419, 0.9502, 0.3586], ["H", "2i", 0.4876, 0.4362, 0.3358], ["O", "2i", 0.0109, 0.1218, 0.1521], ["S", "2i", 0.2367, 0.3337, 0.4727], ["Br", "2i", 0.1649, 0.7319, 0.21]], "relaxed_in": "r²SCAN+rVV10", "starting_structure": "a measured one from the Crystallography Open Database"}, "values": {"sites": {"C1": {"Vzz_1e21_V_per_m2": -3.29, "asymmetry": 0.81}, "C2": {"Vzz_1e21_V_per_m2": -3.5, "asymmetry": 0.82}, "C3": {"Vzz_1e21_V_per_m2": 2.65, "asymmetry": 0.23}, "C4": {"Vzz_1e21_V_per_m2": 2.98, "asymmetry": 0.21}, "C5": {"Vzz_1e21_V_per_m2": 2.24, "asymmetry": 0.69}, "C6": {"Vzz_1e21_V_per_m2": -3.58, "asymmetry": 0.61}, "C7": {"Vzz_1e21_V_per_m2": -1.12, "asymmetry": 0.75}, "C8": {"Vzz_1e21_V_per_m2": 2.67, "asymmetry": 0.21}, "C9": {"Vzz_1e21_V_per_m2": 2.78, "asymmetry": 0.12}, "C10": {"Vzz_1e21_V_per_m2": 2.33, "asymmetry": 0.27}, "C11": {"Vzz_1e21_V_per_m2": 2.7, "asymmetry": 0.09}, "C12": {"Vzz_1e21_V_per_m2": 2.19, "asymmetry": 0.41}, "C13": {"Vzz_1e21_V_per_m2": 2.97, "asymmetry": 0.17}, "C14": {"Vzz_1e21_V_per_m2": 2.79, "asymmetry": 0.2}, "C15": {"Vzz_1e21_V_per_m2": 2.76, "asymmetry": 0.03}, "C16": {"Vzz_1e21_V_per_m2": 2.54, "asymmetry": 0.05}, "C17": {"Vzz_1e21_V_per_m2": 2.75, "asymmetry": 0.28}, "C18": {"Vzz_1e21_V_per_m2": 2.35, "asymmetry": 0.07}, "C19": {"Vzz_1e21_V_per_m2": 2.98, "asymmetry": 0.15}, "C20": {"Vzz_1e21_V_per_m2": 2.93, "asymmetry": 0.16}, "C21": {"Vzz_1e21_V_per_m2": 2.27, "asymmetry": 0.37}, "H1": {"Vzz_1e21_V_per_m2": 2.87, "asymmetry": 0.06, "isotope": "2H", "quadrupole_coupling_size_MHz": 0.198, "highest_NQR_line_MHz": 0.152}, "H2": {"Vzz_1e21_V_per_m2": 2.86, "asymmetry": 0.07, "isotope": "2H", "quadrupole_coupling_size_MHz": 0.198, "highest_NQR_line_MHz": 0.152}, "H3": {"Vzz_1e21_V_per_m2": 2.8, "asymmetry": 0.04, "isotope": "2H", "quadrupole_coupling_size_MHz": 0.193, "highest_NQR_line_MHz": 0.147}, "H4": {"Vzz_1e21_V_per_m2": 2.86, "asymmetry": 0.06, "isotope": "2H", "quadrupole_coupling_size_MHz": 0.198, "highest_NQR_line_MHz": 0.151}, "H5": {"Vzz_1e21_V_per_m2": 2.87, "asymmetry": 0.06, "isotope": "2H", "quadrupole_coupling_size_MHz": 0.198, "highest_NQR_line_MHz": 0.152}, "H6": {"Vzz_1e21_V_per_m2": 2.79, "asymmetry": 0.04, "isotope": "2H", "quadrupole_coupling_size_MHz": 0.193, "highest_NQR_line_MHz": 0.146}, "H7": {"Vzz_1e21_V_per_m2": 2.89, "asymmetry": 0.06, "isotope": "2H", "quadrupole_coupling_size_MHz": 0.2, "highest_NQR_line_MHz": 0.153}, "H8": {"Vzz_1e21_V_per_m2": 2.79, "asymmetry": 0.04, "isotope": "2H", "quadrupole_coupling_size_MHz": 0.193, "highest_NQR_line_MHz": 0.146}, "H9": {"Vzz_1e21_V_per_m2": 2.89, "asymmetry": 0.07, "isotope": "2H", "quadrupole_coupling_size_MHz": 0.2, "highest_NQR_line_MHz": 0.153}, "H10": {"Vzz_1e21_V_per_m2": 2.9, "asymmetry": 0.06, "isotope": "2H", "quadrupole_coupling_size_MHz": 0.201, "highest_NQR_line_MHz": 0.153}, "H11": {"Vzz_1e21_V_per_m2": 2.85, "asymmetry": 0.07, "isotope": "2H", "quadrupole_coupling_size_MHz": 0.197, "highest_NQR_line_MHz": 0.151}, "H12": {"Vzz_1e21_V_per_m2": 2.86, "asymmetry": 0.06, "isotope": "2H", "quadrupole_coupling_size_MHz": 0.197, "highest_NQR_line_MHz": 0.151}, "H13": {"Vzz_1e21_V_per_m2": 2.89, "asymmetry": 0.07, "isotope": "2H", "quadrupole_coupling_size_MHz": 0.2, "highest_NQR_line_MHz": 0.153}, "H14": {"Vzz_1e21_V_per_m2": 2.91, "asymmetry": 0.07, "isotope": "2H", "quadrupole_coupling_size_MHz": 0.201, "highest_NQR_line_MHz": 0.154}, "H15": {"Vzz_1e21_V_per_m2": 2.91, "asymmetry": 0.07, "isotope": "2H", "quadrupole_coupling_size_MHz": 0.201, "highest_NQR_line_MHz": 0.154}, "O": {"Vzz_1e21_V_per_m2": 14.6, "asymmetry": 0.38, "isotope": "17O", "quadrupole_coupling_size_MHz": 9.03, "highest_NQR_line_MHz": 2.64}, "S": {"Vzz_1e21_V_per_m2": -27.1, "asymmetry": 0.64, "isotope": "33S", "quadrupole_coupling_size_MHz": 45.4, "highest_NQR_line_MHz": 24.2}, "Br": {"Vzz_1e21_V_per_m2": 72.2, "asymmetry": 0.09, "Vzz_axis": "towards a neighbouring C", "isotope": "79Br", "quadrupole_coupling_size_MHz": 539, "highest_NQR_line_MHz": 270}}}, "ground_state": {"method": "r²SCAN+rVV10", "program": "dft", "energy_above_hull_meV_per_atom": 189, "magnetic_order": "none"}, "notes_on_the_results": {"notes": ["By Löwdin's projections, Br's p orbital along the axis of Vzz holds 1.22 electrons, and the two across it 1.95 each on average. These counts move charge from anions to cations, so they compare only between sites with like neighbours, and to about 0.03 electron. In our tests such counts followed large changes of a gradient, but not always those of about 10%.", "Where the asymmetry is near 1, Vzz's sign and axis say little."]}, "run_times": {"this_property": ["r²SCAN+rVV10 single point with electric field gradients (78 atoms, 60 k-points): 58 s on 16 vCPUs (Intel Xeon).", "r²SCAN+rVV10 single point (78 atoms, 60 k-points): 84 s on 16 vCPUs (Intel Xeon).", "Together these used 38 vCPU-minutes."]}}